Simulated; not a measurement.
{"formula": "V2Se9", "space_group": "C2/c", "property": "magnetic ground state among collinear orders", "method": {"name": "r²SCAN+rVV10", "program": "dft", "known_error": "On insulators without a U in our tests, it told rightly whether a magnet has a net moment or is an antiferromagnet in 124 of 135, missed measured ordered moments by 0.4 μB on average, and gave an order to 9 of 22 that really have none."}, "notes": ["The moments are spins alone, and a site's is that within a sphere whose radius is about 0.4 of its atom's shortest bond.", "A label such as Se1 counts that element's sites, in the structure's order.", "Without a U, the gap in r²SCAN+rVV10 of a compound with moments on an open d shell can be several times too narrow."], "caution": "Some of these results are doubtful; see the notes after them.", "values": {"magnetic_order": "antiferromagnetic", "kind_of_order_is_decided_in_this_method": true, "net_moment_μB_per_formula_unit": 0.0, "site_moments_μB": {"V": [1.03, -1.03], "Se1": [0.05, -0.05], "Se2": [0.04, -0.04], "Se3": [0.05, -0.05]}, "list_of_orders": [{"order": "the ground state's order (spins opposed in all of the V–V pairs at 2.94 Å, none at 3.61 Å, none at 6.33 Å and none at 6.61 Å)", "energy_meV_per_magnetic_atom": -133}, {"order": "spins opposed in all of the V–V pairs at 2.94 Å, none at 3.61 Å, all at 6.33 Å and half at 6.61 Å", "energy_meV_per_magnetic_atom": -132}, {"order": "spins opposed in all of the V–V pairs at 2.94 Å, none at 3.61 Å, none at 6.33 Å and all at 6.61 Å", "energy_meV_per_magnetic_atom": -131}, {"order": "spins opposed in all of the V–V pairs at 2.94 Å, all at 3.61 Å, all at 6.33 Å and all at 6.61 Å", "energy_meV_per_magnetic_atom": -129}, {"order": "no moments", "energy_meV_per_magnetic_atom": 0}]}, "structure": {"cell": {"a": 10.705, "b": 12.461, "c": 8.145, "beta": 94.73}, "sites": [["V", "8f", 0.1261, 0.2328, 0.4117], ["Se", "4e", 0, 0.0852, 0.25], ["Se", "8f", 0.0599, 0.1512, 0.9608], ["Se", "8f", 0.1011, 0.3108, 0.1093], ["Se", "8f", 0.1658, 0.341, 0.6761], ["Se", "8f", 0.2396, 0.4139, 0.4441]], "relaxed_in": "r²SCAN+rVV10", "starting_structure": "a calculated one from the Materials Project"}, "ground_state": {"method": "r²SCAN+rVV10", "program": "dft", "energy_above_hull_meV_per_atom": 0}, "notes_on_the_results": {"notes": ["By their coarse meshes of k-points, the list's energies can be several meV off.", "Spins are opposed in all of the V–V pairs at 2.94 Å and in none at 3.61 Å. The spins form alternating (102) layers, 1.8 Å apart.", "This is the lowest state found from 20 collinear starts. The list's distances and energies, per V, are from rougher runs with fewer k-points, on one structure close to the final one. With the two compared states relaxed and with the full k-points, this state lies 71 meV per V below the state without moments. The list leaves out further states, from −127 up."]}}